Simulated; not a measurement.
{"material": "amorphous Al₀.₆Si₀.₄O₁.₂₄N₀.₃₁ on GaN", "family": "amorphous insulators on GaN and silicon carbide", "design": {"channel": "GaN", "host": "Al", "guest": "Si", "share": 0.4, "nitrogen": 0.2}, "what": "one periodic stack of amorphous Al₀.₆Si₀.₄O₁.₂₄N₀.₃₁ and GaN(0001), with two interfaces", "formula": "Al32Ga120H18N138O72Si21", "method": "Quenched from the melt with the learned potential PET-MAD, and partly relaxed in r²SCAN with the channel's inner planes held. The barriers use this stack's line-up, HSE06 edges for the channel, and dielectric-dependent PBE0 edges for the vibrating glass. The channel is two mirrored halves, whose backs are capped with hydrogen and face each other across a gap.", "check_against_measurements": {"summary": "Barriers for holes were compared with 18 photoemission values from three groups, mostly of simple oxides on GaN. A change of insulator within one group's values was 0.63 eV off, against 1.03 eV for predicting no change, but among the metal oxides alone it was hardly better than predicting no change. Barriers for electrons failed the same check (1.6 eV off, no better than no change), and oxynitrides, the interface's own dipole and the other properties are unchecked.", "properties": {"barrier for holes": {"bar": "missed, with an error in a change of 0.63 eV, where 0.5 was allowed and predicting no change gives 1.03", "least_change_taken_as_resolved": "0.65 eV"}}, "failed": {"barrier for electrons": "an error in a change of 1.63 eV, against a bar of 0.50 and 1.60 for predicting no change"}}, "known_limit": "Against 12 measured cases on GaN and SiC, ten of this method's conduction edges were within about 0.8 eV, as often high as low. MgO's was about 3 eV too low, and that of an oxide of Al and Ti 1.5 eV too high. So a change in the barrier for electrons between insulators was no better than predicting none.", "caveats": ["By our own rule, a cell is partly crystallised if its cations' strongest Bragg peak is over half a perfect crystal's. Glassy ones have 0.15 to 0.4 of it, and some lie between.", "The hybrid's gaps of these glasses can miss those of real films by about 2 eV either way. Silica's is 9.9 eV against a measured 8.9 (Afanas'ev and Stesmans, 2000), and MgO's barriers on GaN are 2.3 eV for holes and 0.1 for electrons, against a measured 1.2 and 2.8 (Supardan and colleagues, 2019)."], "against_photoemission": "This very pair wasn't compared. In the check's Al₂O₃ on GaN, the insulator's conduction edge over the channel's valence edge is 0.13 eV above the median of 3 series of measurements (whose values span 0.8 eV), and the barrier for holes is within 0.1 eV of the median of 2 series of measurements (whose values span 0.8 eV). In the check's Al₀.₆₄Ti₀.₃₆O₁.₆₈ on GaN, the insulator's conduction edge over the channel's valence edge is 1.55 eV above one group's measured value, and the barrier for holes is 0.66 eV above one group's measured value. Nitrogen moves the valence edge, and this design may miss by another amount.", "quench_ps": 13.8, "partly_crystallised": false, "strongest_bragg_peak_of_the_cations": 0.21, "barriers_ev": {"electrons": 1.962, "holes": 1.556}, "r2scan_gap_at_one_k_point_ev": 1.635, "largest_force_left_ev_angstrom": 0.121, "structure_from_learned_potential": {"lattice_angstrom": [[9.567, 5.524, 0.0], [-9.567, 5.524, 0.0], [0.0, 0.0, 47.462]], "sites_fractional": [["Ga", 0.0021, 0.4991, 0.5892], ["Ga", 0.1656, 0.8431, 0.5919], ["Ga", 0.9997, 0.004, 0.589], ["Ga", 0.1725, 0.3359, 0.5902], ["Ga", 0.3316, 0.6739, 0.5974], ["Ga", 0.3371, 0.1702, 0.5938], ["Ga", 0.5065, 0.5003, 0.5914], ["Ga", 0.6722, 0.834, 0.5919], ["Ga", 0.4991, 0.0065, 0.5894], ["Ga", 0.6692, 0.3295, 0.5892], ["Ga", 0.835, 0.6631, 0.5904], ["Ga", 0.8371, 0.1664, 0.5898], ["N", 0.1681, 0.6732, 0.5796], ["N", 0.3287, 0.0023, 0.5765], ["N", 0.1674, 0.169, 0.577], ["N", 0.3409, 0.5098, 0.5797], ["N", 0.5002, 0.834, 0.5812], ["N", 0.5034, 0.3331, 0.5776], ["N", 0.6691, 0.6653, 0.5777], ["N", 0.832, 0.9992, 0.5765], ["N", 0.67, 0.1661, 0.5761], ["N", 0.8363, 0.4985, 0.5765], ["N", 0.996, 0.833, 0.5773], ["N", 0.0066, 0.3358, 0.5765], ["Ga", 0.168, 0.6684, 0.5374], ["Ga", 0.3319, 0.0007, 0.5363], ["Ga", 0.1674, 0.1673, 0.5364], ["Ga", 0.3349, 0.5024, 0.5376], ["Ga", 0.4993, 0.8324, 0.5378], ["Ga", 0.4995, 0.3325, 0.5367], ["Ga", 0.6669, 0.6662, 0.5365], ["Ga", 0.833, 0.9999, 0.5359], ["Ga", 0.6673, 0.1667, 0.5357], ["Ga", 0.8337, 0.4998, 0.5358], ["Ga", 0.9997, 0.8331, 0.5363], ["Ga", 0.0011, 0.3333, 0.5359], ["N", 0.0, 0.5, 0.523], ["N", 0.1667, 0.8333, 0.523], ["N", 0.0, 0.0, 0.523], ["N", 0.1667, 0.3333, 0.523], ["N", 0.3333, 0.6667, 0.523], ["N", 0.3333, 0.1667, 0.523], ["N", 0.5, 0.5, 0.523], ["N", 0.6667, 0.8333, 0.523], ["N", 0.5, 0.0, 0.523], ["N", 0.6667, 0.3333, 0.523], ["N", 0.8333, 0.6667, 0.523], ["N", 0.8333, 0.1667, 0.523], ["Ga", 0.0, 0.5, 0.4817], ["Ga", 0.1667, 0.8333, 0.4817], ["Ga", 0.0, 0.0, 0.4817], ["Ga", 0.1667, 0.3333, 0.4817], ["Ga", 0.3333, 0.6667, 0.4817], ["Ga", 0.3333, 0.1667, 0.4817], ["Ga", 0.5, 0.5, 0.4817], ["Ga", 0.6667, 0.8333, 0.4817], ["Ga", 0.5, 0.0, 0.4817], ["Ga", 0.6667, 0.3333, 0.4817], ["Ga", 0.8333, 0.6667, 0.4817], ["Ga", 0.8333, 0.1667, 0.4817], ["N", 0.1667, 0.6667, 0.4682], ["N", 0.3333, 1.0, 0.4682], ["N", 0.1667, 0.1667, 0.4682], ["N", 0.3333, 0.5, 0.4682], ["N", 0.5, 0.8333, 0.4682], ["N", 0.5, 0.3333, 0.4682], ["N", 0.6667, 0.6667, 0.4682], ["N", 0.8333, 1.0, 0.4682], ["N", 0.6667, 0.1667, 0.4682], ["N", 0.8333, 0.5, 0.4682], ["N", 0.0, 0.8333, 0.4682], ["N", 1.0, 0.3333, 0.4682], ["Ga", 0.1667, 0.6667, 0.427], ["Ga", 0.3333, 1.0, 0.427], ["Ga", 0.1667, 0.1667, 0.427], ["Ga", 0.3333, 0.5, 0.427], ["Ga", 0.5, 0.8333, 0.427], ["Ga", 0.5, 0.3333, 0.427], ["Ga", 0.6667, 0.6667, 0.427], ["Ga", 0.8333, 1.0, 0.427], ["Ga", 0.6667, 0.1667, 0.427], ["Ga", 0.8333, 0.5, 0.427], ["Ga", 0.0, 0.8333, 0.427], ["Ga", 1.0, 0.3333, 0.427], ["N", 0.0, 0.5, 0.4135], ["N", 0.1667, 0.8333, 0.4135], ["N", 0.0, 0.0, 0.4135], ["N", 0.1667, 0.3333, 0.4135], ["N", 0.3333, 0.6667, 0.4135], ["N", 0.3333, 0.1667, 0.4135], ["N", 0.5, 0.5, 0.4135], ["N", 0.6667, 0.8333, 0.4135], ["N", 0.5, 0.0, 0.4135], ["N", 0.6667, 0.3333, 0.4135], ["N", 0.8333, 0.6667, 0.4135], ["N", 0.8333, 0.1667, 0.4135], ["Ga", 0.0, 0.5, 0.3723], ["Ga", 0.1667, 0.8333, 0.3723], ["Ga", 0.0, 0.0, 0.3723], ["Ga", 0.1667, 0.3333, 0.3723], ["Ga", 0.3333, 0.6667, 0.3723], ["Ga", 0.3333, 0.1667, 0.3723], ["Ga", 0.5, 0.5, 0.3723], ["Ga", 0.6667, 0.8333, 0.3723], ["Ga", 0.5, 0.0, 0.3723], ["Ga", 0.6667, 0.3333, 0.3723], ["Ga", 0.8333, 0.6667, 0.3723], ["Ga", 0.8333, 0.1667, 0.3723], ["N", 0.1667, 0.6667, 0.3588], ["N", 0.3333, 1.0, 0.3588], ["N", 0.1667, 0.1667, 0.3588], ["N", 0.3333, 0.5, 0.3588], ["N", 0.5, 0.8333, 0.3588], ["N", 0.5, 0.3333, 0.3588], ["N", 0.6667, 0.6667, 0.3588], ["N", 0.8333, 1.0, 0.3588], ["N", 0.6667, 0.1667, 0.3588], ["N", 0.8333, 0.5, 0.3588], ["N", 0.0, 0.8333, 0.3588], ["N", 1.0, 0.3333, 0.3588], ["H", 0.3333, 1.0, 0.3373], ["H", 0.1667, 0.1667, 0.3373], ["H", 0.3333, 0.5, 0.3373], ["H", 0.5, 0.8333, 0.3373], ["H", 0.6667, 0.6667, 0.3373], ["H", 0.6667, 0.1667, 0.3373], ["H", 0.8333, 0.5, 0.3373], ["H", 0.0, 0.8333, 0.3373], ["H", 1.0, 0.3333, 0.3373], ["Ga", 0.0014, 0.507, 0.0002], ["Ga", 0.1684, 0.8357, 0.0036], ["Ga", 0.9974, 0.9966, 0.9993], ["Ga", 0.1589, 0.3277, 0.9992], ["Ga", 0.3372, 0.6675, 0.0001], ["Ga", 0.331, 0.1669, 0.0005], ["Ga", 0.5025, 0.5005, 0.992], ["Ga", 0.6633, 0.8287, 0.001], ["Ga", 0.5034, 0.9996, 0.0011], ["Ga", 0.6705, 0.3323, 0.0009], ["Ga", 0.8301, 0.6638, 0.0035], ["Ga", 0.8294, 0.1646, 0.0018], ["N", 0.1687, 0.6674, 0.0137], ["N", 0.3371, 0.0026, 0.0136], ["N", 0.1619, 0.162, 0.0144], ["N", 0.3326, 0.4949, 0.0112], ["N", 0.5025, 0.8346, 0.0149], ["N", 0.5012, 0.3352, 0.0112], ["N", 0.6595, 0.66, 0.0134], ["N", 0.8321, 0.9972, 0.0136], ["N", 0.6668, 0.1656, 0.0152], ["N", 0.837, 0.5021, 0.0153], ["N", 0.9984, 0.8331, 0.0144], ["N", 0.9958, 0.3364, 0.0126], ["Ga", 0.1672, 0.666, 0.055], ["Ga", 0.335, 0.0016, 0.055], ["Ga", 0.1658, 0.166, 0.0548], ["Ga", 0.3345, 0.4988, 0.053], ["Ga", 0.5005, 0.8336, 0.0552], ["Ga", 0.5003, 0.3353, 0.0533], ["Ga", 0.6636, 0.6643, 0.0544], ["Ga", 0.8333, 0.9991, 0.0547], ["Ga", 0.6668, 0.1668, 0.0555], ["Ga", 0.8342, 0.5, 0.0556], ["Ga", 0.9995, 0.8341, 0.0554], ["Ga", 0.0001, 0.3341, 0.0544], ["N", 0.0, 0.5, 0.0682], ["N", 0.1667, 0.8333, 0.0682], ["N", 0.0, 0.0, 0.0682], ["N", 0.1667, 0.3333, 0.0682], ["N", 0.3333, 0.6667, 0.0682], ["N", 0.3333, 0.1667, 0.0682], ["N", 0.5, 0.5, 0.0682], ["N", 0.6667, 0.8333, 0.0682], ["N", 0.5, 0.0, 0.0682], ["N", 0.6667, 0.3333, 0.0682], ["N", 0.8333, 0.6667, 0.0682], ["N", 0.8333, 0.1667, 0.0682], ["Ga", 0.0, 0.5, 0.1094], ["Ga", 0.1667, 0.8333, 0.1094], ["Ga", 0.0, 0.0, 0.1094], ["Ga", 0.1667, 0.3333, 0.1094], ["Ga", 0.3333, 0.6667, 0.1094], ["Ga", 0.3333, 0.1667, 0.1094], ["Ga", 0.5, 0.5, 0.1094], ["Ga", 0.6667, 0.8333, 0.1094], ["Ga", 0.5, 0.0, 0.1094], ["Ga", 0.6667, 0.3333, 0.1094], ["Ga", 0.8333, 0.6667, 0.1094], ["Ga", 0.8333, 0.1667, 0.1094], ["N", 0.1667, 0.6667, 0.1229], ["N", 0.3333, 1.0, 0.1229], ["N", 0.1667, 0.1667, 0.1229], ["N", 0.3333, 0.5, 0.1229], ["N", 0.5, 0.8333, 0.1229], ["N", 0.5, 0.3333, 0.1229], ["N", 0.6667, 0.6667, 0.1229], ["N", 0.8333, 1.0, 0.1229], ["N", 0.6667, 0.1667, 0.1229], ["N", 0.8333, 0.5, 0.1229], ["N", 0.0, 0.8333, 0.1229], ["N", 1.0, 0.3333, 0.1229], ["Ga", 0.1667, 0.6667, 0.1642], ["Ga", 0.3333, 1.0, 0.1642], ["Ga", 0.1667, 0.1667, 0.1642], ["Ga", 0.3333, 0.5, 0.1642], ["Ga", 0.5, 0.8333, 0.1642], ["Ga", 0.5, 0.3333, 0.1642], ["Ga", 0.6667, 0.6667, 0.1642], ["Ga", 0.8333, 1.0, 0.1642], ["Ga", 0.6667, 0.1667, 0.1642], ["Ga", 0.8333, 0.5, 0.1642], ["Ga", 0.0, 0.8333, 0.1642], ["Ga", 1.0, 0.3333, 0.1642], ["N", 0.0, 0.5, 0.1777], ["N", 0.1667, 0.8333, 0.1777], ["N", 0.0, 0.0, 0.1777], ["N", 0.1667, 0.3333, 0.1777], ["N", 0.3333, 0.6667, 0.1777], ["N", 0.3333, 0.1667, 0.1777], ["N", 0.5, 0.5, 0.1777], ["N", 0.6667, 0.8333, 0.1777], ["N", 0.5, 0.0, 0.1777], ["N", 0.6667, 0.3333, 0.1777], ["N", 0.8333, 0.6667, 0.1777], ["N", 0.8333, 0.1667, 0.1777], ["Ga", 0.0, 0.5, 0.2189], ["Ga", 0.1667, 0.8333, 0.2189], ["Ga", 0.0, 0.0, 0.2189], ["Ga", 0.1667, 0.3333, 0.2189], ["Ga", 0.3333, 0.6667, 0.2189], ["Ga", 0.3333, 0.1667, 0.2189], ["Ga", 0.5, 0.5, 0.2189], ["Ga", 0.6667, 0.8333, 0.2189], ["Ga", 0.5, 0.0, 0.2189], ["Ga", 0.6667, 0.3333, 0.2189], ["Ga", 0.8333, 0.6667, 0.2189], ["Ga", 0.8333, 0.1667, 0.2189], ["N", 0.1667, 0.6667, 0.2324], ["N", 0.3333, 1.0, 0.2324], ["N", 0.1667, 0.1667, 0.2324], ["N", 0.3333, 0.5, 0.2324], ["N", 0.5, 0.8333, 0.2324], ["N", 0.5, 0.3333, 0.2324], ["N", 0.6667, 0.6667, 0.2324], ["N", 0.8333, 1.0, 0.2324], ["N", 0.6667, 0.1667, 0.2324], ["N", 0.8333, 0.5, 0.2324], ["N", 0.0, 0.8333, 0.2324], ["N", 1.0, 0.3333, 0.2324], ["H", 0.3333, 1.0, 0.2539], ["H", 0.1667, 0.1667, 0.2539], ["H", 0.3333, 0.5, 0.2539], ["H", 0.5, 0.8333, 0.2539], ["H", 0.6667, 0.6667, 0.2539], ["H", 0.6667, 0.1667, 0.2539], ["H", 0.8333, 0.5, 0.2539], ["H", 0.0, 0.8333, 0.2539], ["H", 1.0, 0.3333, 0.2539], ["Al", 0.4944, 0.745, 0.9413], ["O", 0.7215, 0.3557, 0.8068], ["O", 0.6214, 0.0181, 0.6579], ["Si", 0.26, 0.7295, 0.7948], ["O", 0.0157, 0.3539, 0.7798], ["N", 0.3365, 0.3987, 0.7835], ["O", 0.4691, 0.0884, 0.8268], ["Si", 0.6646, 0.2963, 0.6937], ["Al", 0.6005, 0.2753, 0.8339], ["Si", 0.3344, 0.1758, 0.9011], ["O", 0.2136, 0.1001, 0.8154], ["Si", 0.6013, 0.1993, 0.8968], ["O", 0.9059, 0.8114, 0.6661], ["Al", 0.5357, 0.9969, 0.8053], ["N", 0.6576, 0.2643, 0.7289], ["N", 0.6805, 0.3072, 0.8686], ["O", 0.8243, 0.1169, 0.961], ["Al", 0.2941, 0.887, 0.8942], ["Al", 0.5181, 0.7101, 0.825], ["Al", 0.4468, 0.4271, 0.8565], ["Si", 0.3656, 0.411, 0.7147], ["O", 0.2912, 0.1587, 0.9619], ["O", 0.2595, 0.6866, 0.8742], ["O", 0.0957, 0.6923, 0.6714], ["Al", 0.8636, 0.66, 0.8983], ["Al", 0.7537, 0.0776, 0.6849], ["N", 0.724, 0.6853, 0.9135], ["O", 0.5844, 0.6597, 0.7958], ["O", 0.3606, 0.4138, 0.6812], ["O", 0.4891, 0.0159, 0.8878], ["N", 0.3049, 0.1945, 0.6311], ["Al", 0.1604, 0.0413, 0.6458], ["Al", 0.1194, 0.6909, 0.8546], ["Al", 0.3535, 0.2614, 0.7982], ["Si", 0.2582, 0.7368, 0.6683], ["Si", 0.8937, 0.9885, 0.7561], ["O", 0.2767, 0.8768, 0.7834], ["N", 0.9368, 0.6083, 0.8677], ["O", 0.0022, 0.4618, 0.6294], ["Si", 0.7805, 0.774, 0.8041], ["O", 0.7929, 0.8484, 0.7735], ["O", 0.1345, 0.8732, 0.6301], ["N", 0.1628, 0.0716, 0.6842], ["Al", 0.2969, 0.3218, 0.9466], ["Si", 0.8511, 0.8972, 0.6477], ["N", 0.6244, 0.9918, 0.7134], ["Al", 0.682, 0.483, 0.6448], ["Si", 0.3906, 0.6557, 0.8771], ["Al", 0.4403, 0.8994, 0.7064], ["O", 0.2391, 0.7681, 0.9217], ["O", 0.3546, 0.995, 0.724], ["O", 0.3561, 0.9167, 0.6693], ["O", 0.2602, 0.2562, 0.9125], ["Al", 0.2089, 0.4284, 0.7676], ["O", 0.0159, 0.5776, 0.9583], ["Al", 0.8713, 0.2013, 0.8941], ["Al", 0.0607, 0.366, 0.7083], ["O", 0.9518, 0.8783, 0.8149], ["Al", 0.7971, 0.0177, 0.8379], ["N", 0.9666, 0.128, 0.8212], ["N", 0.2786, 0.6573, 0.638], ["O", 0.1628, 0.8591, 0.9643], ["O", 0.4883, 0.2218, 0.9137], ["N", 0.7222, 0.1898, 0.9165], ["O", 0.7163, 0.0852, 0.8132], ["O", 0.0007, 0.7601, 0.9229], ["Al", 0.2984, 0.0443, 0.8416], ["Si", 0.985, 0.1412, 0.9474], ["O", 0.0458, 0.0703, 0.773], ["N", 0.1246, 0.2848, 0.9608], ["O", 0.0017, 0.4492, 0.7307], ["O", 0.8144, 0.4833, 0.912], ["N", 0.2056, 0.5997, 0.7701], ["Si", 0.6063, 0.9532, 0.8869], ["O", 0.9114, 0.5359, 0.7731], ["Al", 0.8885, 0.1876, 0.7945], ["O", 0.1117, 0.4437, 0.6759], ["N", 0.4098, 0.5659, 0.8493], ["O", 0.6822, 0.4395, 0.6805], ["Si", 0.1525, 0.4874, 0.6443], ["O", 0.4802, 0.342, 0.8275], ["Al", 0.3275, 0.1123, 0.7001], ["O", 0.5029, 0.1683, 0.6787], ["O", 0.7376, 0.347, 0.9659], ["O", 0.6603, 0.7991, 0.9616], ["Si", 0.5459, 0.558, 0.916], ["Al", 0.9959, 0.0537, 0.6966], ["Al", 0.8361, 0.3136, 0.6419], ["O", 0.9486, 0.1877, 0.7033], ["O", 0.2073, 0.3855, 0.63], ["O", 0.7826, 0.2677, 0.6781], ["O", 0.7047, 0.3477, 0.6285], ["O", 0.1518, 0.6721, 0.8202], ["O", 0.8252, 0.0973, 0.7606], ["Al", 0.8273, 0.5023, 0.949], ["Si", 0.6755, 0.0748, 0.9427], ["O", 0.6294, 0.4604, 0.7677], ["Si", 0.851, 0.439, 0.8795], ["O", 0.5195, 0.8174, 0.867], ["O", 0.9481, 0.3689, 0.8804], ["O", 0.2419, 0.0093, 0.9119], ["O", 0.472, 0.0706, 0.623], ["Al", 0.5078, 0.5318, 0.77], ["N", 0.9791, 0.9796, 0.9564], ["O", 0.5167, 0.449, 0.8896], ["O", 0.5481, 0.0303, 0.9634], ["O", 0.2117, 0.3813, 0.7289], ["O", 0.8146, 0.6474, 0.9645], ["O", 0.7104, 0.8326, 0.8293], ["O", 0.8455, 0.9939, 0.6724], ["O", 0.4832, 0.5367, 0.7333], ["O", 0.5271, 0.4799, 0.6315], ["O", 0.3364, 0.1753, 0.867], ["O", 0.4125, 0.1835, 0.772], ["Al", 0.375, 0.0133, 0.7609], ["O", 0.3622, 0.712, 0.9638], ["O", 0.5442, 0.0381, 0.7693], ["O", 0.8427, 0.6224, 0.6296], ["O", 0.4, 0.2778, 0.7211], ["O", 0.4338, 0.8029, 0.8085], ["O", 0.3279, 0.7244, 0.6976], ["O", 0.2162, 0.8853, 0.8604], ["O", 0.9933, 0.0069, 0.6288], ["Al", 0.351, 0.361, 0.6462], ["Si", 0.7669, 0.4965, 0.7892], ["Al", 0.9955, 0.737, 0.6509], ["N", 0.4746, 0.4803, 0.9509], ["O", 0.6062, 0.9207, 0.922], ["Al", 0.6765, 0.1082, 0.7422], ["Al", 0.5375, 0.3045, 0.7465], ["Si", 0.0423, 0.0427, 0.8074], ["Si", 0.0274, 0.4976, 0.7628], ["Si", 0.1085, 0.7286, 0.9413], ["O", 0.7874, 0.629, 0.8068], ["O", 0.9633, 0.1468, 0.9145], ["O", 0.8502, 0.1813, 0.6273], ["N", 0.4417, 0.6333, 0.9094], ["Al", 0.8059, 0.787, 0.9458], ["N", 0.7591, 0.0515, 0.8722], ["Al", 0.1579, 0.0003, 0.946], ["O", 0.9199, 0.9515, 0.7259], ["O", 0.7163, 0.818, 0.6284], ["Si", 0.4972, 0.0477, 0.6547]]}, "structure_after_r2scan": {"lattice_angstrom": [[9.567, 5.524, 0.0], [-9.567, 5.524, 0.0], [0.0, 0.0, 47.462]], "sites_fractional": [["Ga", 0.0018, 0.4984, 0.5894], ["Ga", 0.1653, 0.8423, 0.5918], ["Ga", 0.9994, 0.0032, 0.5891], ["Ga", 0.1719, 0.3348, 0.5904], ["Ga", 0.3317, 0.6727, 0.5972], ["Ga", 0.3375, 0.1699, 0.594], ["Ga", 0.5063, 0.4996, 0.5915], ["Ga", 0.6725, 0.8332, 0.5921], ["Ga", 0.4994, 0.0067, 0.5895], ["Ga", 0.6692, 0.329, 0.5895], ["Ga", 0.8352, 0.6625, 0.5906], ["Ga", 0.8376, 0.1661, 0.59], ["N", 0.1678, 0.6722, 0.5796], ["N", 0.3288, 0.0016, 0.5766], ["N", 0.1672, 0.1682, 0.5771], ["N", 0.3404, 0.5083, 0.5797], ["N", 0.5009, 0.8343, 0.5813], ["N", 0.504, 0.333, 0.5777], ["N", 0.6692, 0.6645, 0.5778], ["N", 0.8321, 0.9988, 0.5767], ["N", 0.6704, 0.1661, 0.5763], ["N", 0.8362, 0.4979, 0.5766], ["N", 0.9958, 0.8325, 0.5774], ["N", 0.0069, 0.3357, 0.5766], ["Ga", 0.1679, 0.6684, 0.5375], ["Ga", 0.3318, 0.0007, 0.5364], ["Ga", 0.1673, 0.1673, 0.5365], ["Ga", 0.3348, 0.5023, 0.5376], ["Ga", 0.4993, 0.8325, 0.5379], ["Ga", 0.4996, 0.3325, 0.5367], ["Ga", 0.6669, 0.666, 0.5367], ["Ga", 0.8331, 0.9999, 0.5361], ["Ga", 0.6673, 0.1668, 0.5359], ["Ga", 0.8337, 0.4998, 0.5359], ["Ga", 0.9996, 0.833, 0.5364], ["Ga", 0.0011, 0.3333, 0.536], ["N", 0.0, 0.5, 0.523], ["N", 0.1667, 0.8333, 0.523], ["N", 0.0, 0.0, 0.523], ["N", 0.1667, 0.3333, 0.523], ["N", 0.3333, 0.6667, 0.523], ["N", 0.3333, 0.1667, 0.523], ["N", 0.5, 0.5, 0.523], ["N", 0.6667, 0.8333, 0.523], ["N", 0.5, 0.0, 0.523], ["N", 0.6667, 0.3333, 0.523], ["N", 0.8333, 0.6667, 0.523], ["N", 0.8333, 0.1667, 0.523], ["Ga", 0.0, 0.5, 0.4817], ["Ga", 0.1667, 0.8333, 0.4817], ["Ga", 0.0, 0.0, 0.4817], ["Ga", 0.1667, 0.3333, 0.4817], ["Ga", 0.3333, 0.6667, 0.4817], ["Ga", 0.3333, 0.1667, 0.4817], ["Ga", 0.5, 0.5, 0.4817], ["Ga", 0.6667, 0.8333, 0.4817], ["Ga", 0.5, 0.0, 0.4817], ["Ga", 0.6667, 0.3333, 0.4817], ["Ga", 0.8333, 0.6667, 0.4817], ["Ga", 0.8333, 0.1667, 0.4817], ["N", 0.1667, 0.6667, 0.4682], ["N", 0.3333, 1.0, 0.4682], ["N", 0.1667, 0.1667, 0.4682], ["N", 0.3333, 0.5, 0.4682], ["N", 0.5, 0.8333, 0.4682], ["N", 0.5, 0.3333, 0.4682], ["N", 0.6667, 0.6667, 0.4682], ["N", 0.8333, 1.0, 0.4682], ["N", 0.6667, 0.1667, 0.4682], ["N", 0.8333, 0.5, 0.4682], ["N", 0.0, 0.8333, 0.4682], ["N", 1.0, 0.3333, 0.4682], ["Ga", 0.1667, 0.6667, 0.427], ["Ga", 0.3333, 1.0, 0.427], ["Ga", 0.1667, 0.1667, 0.427], ["Ga", 0.3333, 0.5, 0.427], ["Ga", 0.5, 0.8333, 0.427], ["Ga", 0.5, 0.3333, 0.427], ["Ga", 0.6667, 0.6667, 0.427], ["Ga", 0.8333, 1.0, 0.427], ["Ga", 0.6667, 0.1667, 0.427], ["Ga", 0.8333, 0.5, 0.427], ["Ga", 0.0, 0.8333, 0.427], ["Ga", 1.0, 0.3333, 0.427], ["N", 0.0, 0.5, 0.4135], ["N", 0.1667, 0.8333, 0.4135], ["N", 0.0, 0.0, 0.4135], ["N", 0.1667, 0.3333, 0.4135], ["N", 0.3333, 0.6667, 0.4135], ["N", 0.3333, 0.1667, 0.4135], ["N", 0.5, 0.5, 0.4135], ["N", 0.6667, 0.8333, 0.4135], ["N", 0.5, 0.0, 0.4135], ["N", 0.6667, 0.3333, 0.4135], ["N", 0.8333, 0.6667, 0.4135], ["N", 0.8333, 0.1667, 0.4135], ["Ga", 0.0, 0.5, 0.3723], ["Ga", 0.1667, 0.8333, 0.3723], ["Ga", 0.0, 0.0, 0.3723], ["Ga", 0.1667, 0.3333, 0.3723], ["Ga", 0.3333, 0.6667, 0.3723], ["Ga", 0.3333, 0.1667, 0.3723], ["Ga", 0.5, 0.5, 0.3723], ["Ga", 0.6667, 0.8333, 0.3723], ["Ga", 0.5, 0.0, 0.3723], ["Ga", 0.6667, 0.3333, 0.3723], ["Ga", 0.8333, 0.6667, 0.3723], ["Ga", 0.8333, 0.1667, 0.3723], ["N", 0.1667, 0.6667, 0.3588], ["N", 0.3333, 1.0, 0.3588], ["N", 0.1667, 0.1667, 0.3588], ["N", 0.3333, 0.5, 0.3588], ["N", 0.5, 0.8333, 0.3588], ["N", 0.5, 0.3333, 0.3588], ["N", 0.6667, 0.6667, 0.3588], ["N", 0.8333, 1.0, 0.3588], ["N", 0.6667, 0.1667, 0.3588], ["N", 0.8333, 0.5, 0.3588], ["N", 0.0, 0.8333, 0.3588], ["N", 1.0, 0.3333, 0.3588], ["H", 0.3333, 1.0, 0.3373], ["H", 0.1667, 0.1667, 0.3373], ["H", 0.3333, 0.5, 0.3373], ["H", 0.5, 0.8333, 0.3373], ["H", 0.6667, 0.6667, 0.3373], ["H", 0.6667, 0.1667, 0.3373], ["H", 0.8333, 0.5, 0.3373], ["H", 0.0, 0.8333, 0.3373], ["H", 1.0, 0.3333, 0.3373], ["Ga", 0.0012, 0.5072, 0.9997], ["Ga", 0.1681, 0.8357, 0.0031], ["Ga", 0.9977, 0.9975, 0.999], ["Ga", 0.1586, 0.3277, 0.9988], ["Ga", 0.3377, 0.6681, 0.9998], ["Ga", 0.3308, 0.1672, 0.0], ["Ga", 0.5021, 0.5006, 0.9916], ["Ga", 0.6631, 0.829, 0.0005], ["Ga", 0.5036, 0.0005, 0.0008], ["Ga", 0.6708, 0.3333, 0.0006], ["Ga", 0.8297, 0.6642, 0.0033], ["Ga", 0.8293, 0.1649, 0.0015], ["N", 0.1688, 0.6679, 0.0134], ["N", 0.3368, 0.0028, 0.0133], ["N", 0.1623, 0.1624, 0.0143], ["N", 0.3324, 0.495, 0.0111], ["N", 0.503, 0.8356, 0.0146], ["N", 0.5011, 0.3354, 0.011], ["N", 0.6592, 0.6605, 0.0132], ["N", 0.8322, 0.9978, 0.0133], ["N", 0.6673, 0.1665, 0.0149], ["N", 0.8373, 0.5029, 0.0151], ["N", 0.9986, 0.8338, 0.0141], ["N", 0.9955, 0.3365, 0.0124], ["Ga", 0.1672, 0.666, 0.0548], ["Ga", 0.335, 0.0017, 0.0547], ["Ga", 0.1658, 0.1659, 0.0547], ["Ga", 0.3345, 0.4988, 0.0528], ["Ga", 0.5006, 0.8338, 0.055], ["Ga", 0.5003, 0.3353, 0.0531], ["Ga", 0.6635, 0.6644, 0.0542], ["Ga", 0.8333, 0.9991, 0.0546], ["Ga", 0.6668, 0.1668, 0.0553], ["Ga", 0.8342, 0.5001, 0.0554], ["Ga", 0.9994, 0.8341, 0.0551], ["Ga", 0.0, 0.3342, 0.0543], ["N", 0.0, 0.5, 0.0682], ["N", 0.1667, 0.8333, 0.0682], ["N", 0.0, 0.0, 0.0682], ["N", 0.1667, 0.3333, 0.0682], ["N", 0.3333, 0.6667, 0.0682], ["N", 0.3333, 0.1667, 0.0682], ["N", 0.5, 0.5, 0.0682], ["N", 0.6667, 0.8333, 0.0682], ["N", 0.5, 0.0, 0.0682], ["N", 0.6667, 0.3333, 0.0682], ["N", 0.8333, 0.6667, 0.0682], ["N", 0.8333, 0.1667, 0.0682], ["Ga", 0.0, 0.5, 0.1094], ["Ga", 0.1667, 0.8333, 0.1094], ["Ga", 0.0, 0.0, 0.1094], ["Ga", 0.1667, 0.3333, 0.1094], ["Ga", 0.3333, 0.6667, 0.1094], ["Ga", 0.3333, 0.1667, 0.1094], ["Ga", 0.5, 0.5, 0.1094], ["Ga", 0.6667, 0.8333, 0.1094], ["Ga", 0.5, 0.0, 0.1094], ["Ga", 0.6667, 0.3333, 0.1094], ["Ga", 0.8333, 0.6667, 0.1094], ["Ga", 0.8333, 0.1667, 0.1094], ["N", 0.1667, 0.6667, 0.1229], ["N", 0.3333, 1.0, 0.1229], ["N", 0.1667, 0.1667, 0.1229], ["N", 0.3333, 0.5, 0.1229], ["N", 0.5, 0.8333, 0.1229], ["N", 0.5, 0.3333, 0.1229], ["N", 0.6667, 0.6667, 0.1229], ["N", 0.8333, 1.0, 0.1229], ["N", 0.6667, 0.1667, 0.1229], ["N", 0.8333, 0.5, 0.1229], ["N", 0.0, 0.8333, 0.1229], ["N", 1.0, 0.3333, 0.1229], ["Ga", 0.1667, 0.6667, 0.1642], ["Ga", 0.3333, 1.0, 0.1642], ["Ga", 0.1667, 0.1667, 0.1642], ["Ga", 0.3333, 0.5, 0.1642], ["Ga", 0.5, 0.8333, 0.1642], ["Ga", 0.5, 0.3333, 0.1642], ["Ga", 0.6667, 0.6667, 0.1642], ["Ga", 0.8333, 1.0, 0.1642], ["Ga", 0.6667, 0.1667, 0.1642], ["Ga", 0.8333, 0.5, 0.1642], ["Ga", 0.0, 0.8333, 0.1642], ["Ga", 1.0, 0.3333, 0.1642], ["N", 0.0, 0.5, 0.1777], ["N", 0.1667, 0.8333, 0.1777], ["N", 0.0, 0.0, 0.1777], ["N", 0.1667, 0.3333, 0.1777], ["N", 0.3333, 0.6667, 0.1777], ["N", 0.3333, 0.1667, 0.1777], ["N", 0.5, 0.5, 0.1777], ["N", 0.6667, 0.8333, 0.1777], ["N", 0.5, 0.0, 0.1777], ["N", 0.6667, 0.3333, 0.1777], ["N", 0.8333, 0.6667, 0.1777], ["N", 0.8333, 0.1667, 0.1777], ["Ga", 0.0, 0.5, 0.2189], ["Ga", 0.1667, 0.8333, 0.2189], ["Ga", 0.0, 0.0, 0.2189], ["Ga", 0.1667, 0.3333, 0.2189], ["Ga", 0.3333, 0.6667, 0.2189], ["Ga", 0.3333, 0.1667, 0.2189], ["Ga", 0.5, 0.5, 0.2189], ["Ga", 0.6667, 0.8333, 0.2189], ["Ga", 0.5, 0.0, 0.2189], ["Ga", 0.6667, 0.3333, 0.2189], ["Ga", 0.8333, 0.6667, 0.2189], ["Ga", 0.8333, 0.1667, 0.2189], ["N", 0.1667, 0.6667, 0.2324], ["N", 0.3333, 1.0, 0.2324], ["N", 0.1667, 0.1667, 0.2324], ["N", 0.3333, 0.5, 0.2324], ["N", 0.5, 0.8333, 0.2324], ["N", 0.5, 0.3333, 0.2324], ["N", 0.6667, 0.6667, 0.2324], ["N", 0.8333, 1.0, 0.2324], ["N", 0.6667, 0.1667, 0.2324], ["N", 0.8333, 0.5, 0.2324], ["N", 0.0, 0.8333, 0.2324], ["N", 1.0, 0.3333, 0.2324], ["H", 0.3333, 1.0, 0.2539], ["H", 0.1667, 0.1667, 0.2539], ["H", 0.3333, 0.5, 0.2539], ["H", 0.5, 0.8333, 0.2539], ["H", 0.6667, 0.6667, 0.2539], ["H", 0.6667, 0.1667, 0.2539], ["H", 0.8333, 0.5, 0.2539], ["H", 0.0, 0.8333, 0.2539], ["H", 1.0, 0.3333, 0.2539], ["Al", 0.4935, 0.7462, 0.9407], ["O", 0.7201, 0.3553, 0.8064], ["O", 0.6235, 0.0188, 0.6576], ["Si", 0.2574, 0.7285, 0.7943], ["O", 0.0135, 0.3527, 0.7793], ["N", 0.3353, 0.3979, 0.7828], ["O", 0.4671, 0.0878, 0.8264], ["Si", 0.6652, 0.2955, 0.694], ["Al", 0.599, 0.2748, 0.8334], ["Si", 0.3337, 0.1758, 0.9005], ["O", 0.2116, 0.1, 0.815], ["Si", 0.6008, 0.2004, 0.8964], ["O", 0.9062, 0.8105, 0.6662], ["Al", 0.533, 0.9956, 0.805], ["N", 0.6563, 0.2632, 0.729], ["N", 0.6796, 0.3079, 0.8682], ["O", 0.8233, 0.1174, 0.9607], ["Al", 0.2931, 0.8867, 0.8935], ["Al", 0.5161, 0.71, 0.8246], ["Al", 0.4469, 0.4282, 0.8559], ["Si", 0.3649, 0.4108, 0.7147], ["O", 0.2891, 0.158, 0.9615], ["O", 0.2573, 0.6861, 0.8739], ["O", 0.0972, 0.6922, 0.6713], ["Al", 0.863, 0.6612, 0.8976], ["Al", 0.7534, 0.0756, 0.6851], ["N", 0.7229, 0.6847, 0.913], ["O", 0.5826, 0.66, 0.7954], ["O", 0.3604, 0.4142, 0.6812], ["O", 0.4886, 0.0169, 0.8875], ["N", 0.3051, 0.1939, 0.6311], ["Al", 0.1608, 0.0412, 0.646], ["Al", 0.1175, 0.6901, 0.8542], ["Al", 0.352, 0.2612, 0.7979], ["Si", 0.2598, 0.737, 0.6682], ["Si", 0.892, 0.9881, 0.7558], ["O", 0.2732, 0.8757, 0.7829], ["N", 0.9354, 0.6089, 0.8671], ["O", 0.0022, 0.461, 0.6295], ["Si", 0.7783, 0.7736, 0.8037], ["O", 0.7911, 0.8479, 0.7731], ["O", 0.1342, 0.8731, 0.63], ["N", 0.1634, 0.0727, 0.6841], ["Al", 0.2958, 0.3212, 0.946], ["Si", 0.8515, 0.8965, 0.6479], ["N", 0.6238, 0.9902, 0.7132], ["Al", 0.6824, 0.4818, 0.6451], ["Si", 0.3886, 0.6554, 0.8767], ["Al", 0.4407, 0.8991, 0.7065], ["O", 0.2397, 0.7694, 0.9212], ["O", 0.3535, 0.9941, 0.7236], ["O", 0.3582, 0.9167, 0.6692], ["O", 0.2588, 0.2554, 0.9119], ["Al", 0.2076, 0.4283, 0.7674], ["O", 0.016, 0.5786, 0.9577], ["Al", 0.8695, 0.2011, 0.8936], ["Al", 0.06, 0.3659, 0.7082], ["O", 0.9499, 0.8776, 0.8144], ["Al", 0.7953, 0.0177, 0.8374], ["N", 0.9647, 0.1274, 0.8208], ["N", 0.2795, 0.657, 0.6379], ["O", 0.1617, 0.8591, 0.9637], ["O", 0.4872, 0.2218, 0.9133], ["N", 0.721, 0.1904, 0.9162], ["O", 0.7137, 0.084, 0.8126], ["O", 0.0004, 0.7607, 0.9223], ["Al", 0.2961, 0.0434, 0.841], ["Si", 0.9835, 0.141, 0.947], ["O", 0.044, 0.0699, 0.7727], ["N", 0.1235, 0.2846, 0.9604], ["O", 0.0003, 0.4491, 0.7303], ["O", 0.814, 0.485, 0.9116], ["N", 0.2034, 0.5989, 0.7696], ["Si", 0.605, 0.9531, 0.8863], ["O", 0.9096, 0.5357, 0.7727], ["Al", 0.8865, 0.1868, 0.7941], ["O", 0.1124, 0.4439, 0.6759], ["N", 0.4084, 0.5657, 0.8491], ["O", 0.6826, 0.4382, 0.6806], ["Si", 0.153, 0.4872, 0.6443], ["O", 0.4793, 0.3423, 0.827], ["Al", 0.3278, 0.1125, 0.7], ["O", 0.5041, 0.1677, 0.6788], ["O", 0.7391, 0.3496, 0.9656], ["O", 0.6591, 0.7992, 0.9612], ["Si", 0.545, 0.5584, 0.9154], ["Al", 0.9965, 0.0543, 0.6966], ["Al", 0.8367, 0.3124, 0.6422], ["O", 0.9487, 0.188, 0.703], ["O", 0.2076, 0.3853, 0.63], ["O", 0.7827, 0.266, 0.6782], ["O", 0.7057, 0.3469, 0.6287], ["O", 0.1496, 0.6711, 0.8197], ["O", 0.8231, 0.0963, 0.7603], ["Al", 0.8275, 0.5043, 0.9484], ["Si", 0.6745, 0.0755, 0.9423], ["O", 0.6284, 0.4604, 0.7674], ["Si", 0.8502, 0.4402, 0.8789], ["O", 0.5173, 0.8171, 0.8666], ["O", 0.9471, 0.3697, 0.8803], ["O", 0.2413, 0.0094, 0.9113], ["O", 0.4728, 0.0707, 0.6231], ["Al", 0.5069, 0.5321, 0.7697], ["N", 0.9775, 0.9791, 0.956], ["O", 0.5158, 0.449, 0.8892], ["O", 0.5479, 0.0312, 0.9632], ["O", 0.2107, 0.3807, 0.7286], ["O", 0.8145, 0.6483, 0.9643], ["O", 0.7086, 0.8325, 0.8289], ["O", 0.846, 0.9933, 0.6724], ["O", 0.4825, 0.5368, 0.7331], ["O", 0.5274, 0.4778, 0.6315], ["O", 0.3354, 0.1748, 0.8664], ["O", 0.41, 0.1829, 0.7716], ["Al", 0.3718, 0.0123, 0.7606], ["O", 0.362, 0.7125, 0.9635], ["O", 0.5404, 0.0362, 0.7689], ["O", 0.8435, 0.6213, 0.6297], ["O", 0.4, 0.278, 0.7208], ["O", 0.431, 0.8019, 0.8079], ["O", 0.3298, 0.7243, 0.6973], ["O", 0.2141, 0.8849, 0.8599], ["O", 0.9935, 0.006, 0.6289], ["Al", 0.3509, 0.3602, 0.6463], ["Si", 0.7655, 0.4964, 0.7889], ["Al", 0.9962, 0.7368, 0.6511], ["N", 0.474, 0.4793, 0.9504], ["O", 0.605, 0.922, 0.9215], ["Al", 0.6734, 0.106, 0.742], ["Al", 0.5365, 0.3044, 0.7464], ["Si", 0.0403, 0.0424, 0.8071], ["Si", 0.0255, 0.4971, 0.7624], ["Si", 0.1084, 0.7292, 0.9406], ["O", 0.7856, 0.6288, 0.8065], ["O", 0.9613, 0.1464, 0.9142], ["O", 0.852, 0.1812, 0.6274], ["N", 0.4407, 0.6334, 0.9091], ["Al", 0.8037, 0.7859, 0.9452], ["N", 0.7579, 0.0509, 0.8718], ["Al", 0.1566, 1.0, 0.9453], ["O", 0.9193, 0.9513, 0.7256], ["O", 0.7167, 0.8175, 0.6285], ["Si", 0.4991, 0.0481, 0.6547]]}, "definitions": "The barrier for holes is the channel's valence edge less the insulator's, and that for electrons is the insulator's conduction edge less the channel's. By our own rule, the glass's valence edge passes over one filled level for every 20 anions, which in oxides usually puts it 0.2 to 0.7 eV under the highest, and with nitrogen can put it further. Its conduction edge passes over up to as many empty levels that are spread over fewer than ten atoms.", "run_times": ["r²SCAN and HSE06 on the channel's crystal (4 atoms): 11 s on 16 vCPUs (Intel Xeon).", "melt, quench and vibrations of the glass with PET-MAD, 6 runs (122 atoms): 1,473 to 1,569 s each on 4 vCPUs (Intel Xeon).", "r²SCAN relaxation of the glass in the DFT code, 6 runs (122 atoms): 117 to 403 s each on 16 vCPUs (AMD EPYC, Intel Xeon).", "levels of the glass in the DFT code, once with HSE06 and twice with dielectric-dependent PBE0, 6 runs (122 atoms): 204 to 504 s each on 16 vCPUs (Intel Xeon).", "melt and quench of the insulator on the channel with PET-MAD, 10 runs (311 atoms): 795 to 2,153 s each on 16 vCPUs (AMD EPYC, Intel Xeon).", "r²SCAN relaxation of the stack in the DFT code, 10 runs (401 atoms): 369 to 894 s each on 16 vCPUs (AMD EPYC, Intel Xeon)."]}